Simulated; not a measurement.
{"formula": "CaCu2F8", "space_group": "I422", "property": "Bader charges", "method": {"name": "r²SCAN, with Bader's analysis of the density", "program": "our DFT code", "known_error": "In our tests on over 100 crystals, our DFT code's and VASP's mean charges of an element differed by 0.01 e in the median, and by about 0.3 e at most, in perchlorates, where our DFT code's match a calculation with all the electrons."}, "notes": ["A Bader charge is not an oxidation state: in a salt it's usually smaller, and in an alloy it also counts how the atoms share the space.", "Our own script averages the atoms' charges, and gives any maximum of the density on a bond between two like atoms of a non-metal or metalloid to those atoms.", "The remaining notes are on the crystal's structure and ground state.", "In our tests on oxides and fluorides of Cu or Ag that is beyond divalent, the gap in r²SCAN was typically 45 to 65% narrower than HSE06's, which may itself be too wide."], "values": {"mean_charges_e": {"Ca": 1.72, "Cu": 1.6, "F": -0.62}, "mean_basin_volumes_Å3": {"Ca": 11.3, "Cu": 8.9, "F": 14.1}}, "structure": {"cell": {"a": 5.329, "c": 10.214}, "sites": [["Ca", "2a", 0, 0, 0], ["Cu", "4d", 0, 0.5, 0.25], ["F", "16k", 0.1606, 0.327, 0.8698]], "relaxed_in": "r²SCAN", "starting_structure": "a calculated one from the Materials Project"}, "ground_state": {"method": "r²SCAN", "program": "our DFT code", "energy_above_hull_meV_per_atom": 75, "magnetic_order": "none"}, "notes_on_the_results": {"notes": ["The basins leave out 2% of the cell, where the density is under 0.001 electrons per bohr³."]}, "run_times": {"this_property": ["Our DFT code, r²SCAN single point with Bader charges (11 atoms, 245 k-points): 13 s on 4 vCPUs (AMD EPYC)."]}}